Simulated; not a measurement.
{"material": "amorphous SiO₂/largely crystalline HfO₂ with an oxide layer of 75% Ce and 25% Ta", "family": "dipole layers between amorphous silica and largely crystalline hafnia", "design": {"dopant": "Ce", "codopant": "Ta", "share": 25}, "added_cations_1e14_per_cm2": {"Ce": 5.44, "Ta": 1.81}, "method": "Learned potentials made this structure. NEP89 quenched the two films, and PET-MAD relaxed them, and then, with every mass set to 25 u, melted the middle of the stack at 5000 K, held it at 3200 K for 4.5 ps, cooled it to 1400 K in 9 ps and then to 100 K, and relaxed it. r²SCAN at 500 eV (PAW, Γ point, dipole correction) then relaxed it for up to 12 steps, towards 0.12 eV/Å. Atoms tagged 0 stayed where the potentials put them, and those tagged 2 moved as one body. The undoped stacks' and crystalline oxides' values were calculated beforehand in the DFT code, with the same PAW files. A threshold shift is the vacuum step of a blank, which is the same stack with a layer of HfO₂, less this stack's.", "check_against_measurements": "This method missed its check: for six elements, differences between mean shifts were 0.32 V off, where 0.25 was allowed and predicting no change gives 0.44. That supports a large change's direction, and not its size. The other quantities are unchecked. No measured shift was compared for Ce.", "limits": "There is no silicon channel, gate metal or fixed charge, and the layer was put at the interface by hand. The potentials have no explicit long-range electrostatics. PET-MAD's energies favour large dipoles more than r²SCAN's do, so it probably exaggerates differences between layers. The slab's free faces can set its gap. The melt's height is fixed by an assumed volume for each oxide, which the added thickness mostly repeats.", "note": "This is one small glass. Its step scatters from glass to glass by 0.6 to 1.2 V, depending on the layer, so only the mean of many is a prediction. A state's shares are as the DFT code divides it among the atoms, and another division would give other shares.", "zero_of_the_shifts": "The blank only adds HfO₂ to HfO₂, which should shift nothing, yet its vacuum step lies 0.26 ± 0.05 V from that of the stack with no layer, for an unknown cause. So the zero of these shifts is unsure by about that much, and those from the blank were mostly more negative than the measured ones.", "threshold_shift_of_all_cells_V": {"mean": -0.373, "standard_error": 0.055, "cells": 120, "mean_from_the_stack_with_no_layer": -0.098}, "left_out_of_the_mean_because": "the gap was under 0.2 eV", "r2SCAN": {"vacuum_step_hafnia_less_silica_eV": -0.22, "slab_gap_eV": 0.139, "highest_filled_state_shares": {"O": 0.94, "Si": 0.0, "Hf": 0.05, "Ta": 0.0, "Ce": 0.0}, "lowest_empty_state_shares": {"O": 0.04, "Si": 0.0, "Hf": 0.0, "Ta": 0.0, "Ce": 0.96}, "threshold_shift_V": -1.455, "largest_force_left_eV_per_angstrom": 0.297, "dopants": {"Ce": {"effective_coordination_number": 4.79, "oxygen_bond_angstrom": 2.217, "share_of_its_oxygens_on_Si": 0.41, "share_of_its_oxygens_on_Hf": 0.41}, "Ta": {"effective_coordination_number": 4.68, "oxygen_bond_angstrom": 1.923, "share_of_its_oxygens_on_Si": 0.0, "share_of_its_oxygens_on_Hf": 0.67}}, "Si_O_Si_bridges": 43, "oxygens_on_one_Si": 10, "O_O_bonds": 0}, "structure_from_the_learned_potentials": {"cell_angstrom": [10.5, 10.5, 30.0], "elements": "O O O Si O O O Si Si Si O O O O Si O O O O O O O O O O Si Si O O O Si Si O Si O O Si O O O Si Si Si O Si O O Si O O O O O O O O Si O Si O O Si Si O Si O Si Si O Si O O O Hf O O Hf O O Hf O O O Hf O O Hf Hf Hf O O Hf Hf O O O Hf Hf O O O O O O O Hf O Hf Hf Hf O O O O O O O Hf O O Hf O O Hf O Hf O O O Hf Hf O Hf O O O O O O O O Hf Hf O Ta O O O O Ce O O O Ta Ce O O O Ce O O O Ce Ce O O Ce O O", "tags": "1001110110101101100000101001101011100010000010100111001000101100001101112212211111121222211122112122221221111212122211112211211111112121122221211111111111111111111111111", "positions_angstrom": [[0.472, 7.426, 18.429], [8.244, 7.063, 5.386], [1.873, 1.411, 7.205], [2.463, 5.284, 11.587], [2.922, 8.771, 12.258], [2.201, 6.397, 10.427], [1.326, 9.439, 7.474], [7.292, 6.406, 11.043], [9.938, 2.706, 9.835], [7.905, 9.722, 8.682], [6.859, 2.413, 12.448], [9.821, 8.393, 6.664], [8.634, 7.139, 11.559], [6.18, 9.629, 17.334], [4.308, 3.884, 6.595], [2.871, 0.929, 11.67], [5.5, 3.484, 10.567], [9.495, 9.501, 9.011], [7.973, 9.884, 5.471], [5.726, 4.216, 5.871], [7.394, 2.097, 5.738], [3.8, 10.243, 7.7], [2.527, 8.084, 17.264], [7.485, 3.846, 7.788], [7.38, 5.857, 9.529], [7.238, 3.66, 6.175], [0.405, 1.994, 6.955], [0.734, 2.312, 10.726], [6.892, 5.175, 12.057], [1.698, 5.361, 7.941], [6.151, 9.093, 11.188], [2.68, 9.256, 8.322], [3.112, 4.08, 10.673], [3.237, 9.934, 11.201], [8.654, 2.012, 10.531], [7.784, 0.582, 7.801], [1.443, 4.853, 6.411], [3.001, 4.612, 5.9], [5.155, 3.837, 13.466], [8.394, 4.509, 5.396], [8.338, 4.94, 8.646], [3.43, 1.327, 7.595], [1.965, 6.646, 8.88], [0.536, 7.417, 8.937], [7.803, 10.027, 13.586], [4.382, 4.26, 8.198], [9.476, 4.261, 9.617], [0.031, 8.687, 8.067], [7.431, 8.528, 7.643], [2.364, 9.624, 9.858], [4.79, 9.841, 10.818], [8.857, 8.806, 13.847], [0.649, 3.451, 6.318], [0.347, 5.81, 5.607], [7.195, 9.7, 10.102], [4.195, 2.248, 6.508], [9.213, 5.822, 5.922], [9.158, 5.789, 7.549], [5.985, 3.77, 12.109], [9.852, 1.128, 6.074], [3.282, 6.184, 12.696], [1.31, 1.354, 11.945], [8.248, 0.815, 6.247], [3.086, 7.684, 8.262], [8.273, 8.459, 6.228], [10.147, 2.132, 8.35], [2.844, 7.608, 13.408], [4.177, 3.422, 9.622], [3.798, 1.894, 9.067], [8.405, 2.042, 12.13], [0.981, 5.532, 16.281], [6.063, 7.483, 11.038], [9.15, 0.923, 22.338], [5.226, 9.76, 23.039], [7.602, 6.333, 21.726], [3.952, 2.617, 24.236], [5.425, 6.08, 22.726], [5.762, 4.257, 18.739], [9.79, 7.78, 21.545], [1.876, 4.127, 20.493], [9.827, 2.004, 18.226], [2.721, 6.073, 19.828], [9.569, 3.474, 15.797], [2.846, 7.643, 23.983], [5.969, 7.349, 15.934], [1.058, 4.293, 22.543], [5.319, 2.547, 22.696], [7.78, 0.88, 23.874], [0.388, 6.289, 22.526], [8.577, 7.74, 16.262], [1.671, 4.11, 18.489], [9.198, 1.686, 20.086], [2.606, 4.296, 23.846], [3.406, 9.598, 24.431], [8.913, 3.722, 22.138], [3.507, 10.419, 15.979], [10.487, 2.491, 22.803], [0.932, 9.504, 18.683], [6.025, 8.029, 23.528], [6.874, 5.868, 24.223], [3.812, 4.2, 22.2], [6.34, 4.266, 22.319], [7.479, 0.559, 19.367], [8.74, 9.401, 23.836], [1.151, 8.238, 23.073], [2.273, 6.038, 17.781], [2.624, 2.347, 20.547], [6.184, 2.269, 18.838], [6.953, 4.944, 20.37], [8.001, 7.502, 23.398], [0.233, 2.714, 20.728], [9.148, 2.55, 24.356], [7.046, 1.968, 16.988], [1.475, 2.626, 24.408], [1.576, 6.052, 24.287], [1.13, 0.634, 22.868], [4.981, 9.541, 20.642], [9.436, 6.757, 19.502], [7.763, 3.113, 19.889], [5.288, 6.215, 20.708], [10.237, 9.73, 22.274], [3.879, 7.67, 22.325], [7.497, 8.965, 21.653], [3.565, 0.738, 20.12], [6.163, 10.437, 24.614], [5.888, 5.908, 17.48], [7.313, 0.3, 14.894], [10.346, 10.316, 20.251], [4.971, 7.694, 18.464], [3.895, 7.699, 20.183], [6.906, 9.194, 19.889], [1.565, 2.55, 16.357], [7.912, 4.194, 23.721], [0.254, 5.617, 20.629], [6.443, 0.819, 22.309], [4.426, 2.603, 16.044], [7.471, 6.255, 18.946], [6.673, 2.633, 24.204], [9.304, 5.926, 23.734], [3.829, 0.821, 22.36], [4.031, 5.908, 24.245], [4.359, 8.596, 16.487], [2.705, 1.016, 24.007], [8.583, 8.619, 18.92], [3.076, 1.494, 16.836], [3.741, 7.947, 14.671], [2.099, 0.617, 18.363], [10.394, 9.666, 16.898], [9.428, 6.028, 14.416], [8.081, 10.101, 17.007], [1.146, 4.8, 12.34], [3.993, 5.64, 17.014], [8.6, 0.509, 12.586], [0.004, 3.589, 17.427], [0.366, 3.882, 14.137], [9.238, 3.125, 12.946], [1.242, 2.074, 13.363], [9.625, 4.961, 18.322], [0.084, 7.594, 15.854], [6.813, 4.883, 15.929], [1.219, 7.669, 13.742], [0.552, 10.384, 11.901], [6.314, 2.787, 15.197], [10.305, 8.463, 12.076], [4.414, 1.322, 18.33], [5.205, 2.095, 20.59], [7.532, 6.605, 14.627], [2.489, 9.216, 20.055], [6.561, 9.384, 12.729]]}, "structure_after_r2SCAN": {"cell_angstrom": [10.5, 10.5, 30.0], "elements": "O O O Si O O O Si Si Si O O O O Si O O O O O O O O O O Si Si O O O Si Si O Si O O Si O O O Si Si Si O Si O O Si O O O O O O O O Si O Si O O Si Si O Si O Si Si O Si O O O Hf O O Hf O O Hf O O O Hf O O Hf Hf Hf O O Hf Hf O O O Hf Hf O O O O O O O Hf O Hf Hf Hf O O O O O O O Hf O O Hf O O Hf O Hf O O O Hf Hf O Hf O O O O O O O O Hf Hf O Ta O O O O Ce O O O Ta Ce O O O Ce O O O Ce Ce O O Ce O O", "tags": "1001110110101101100000101001101011100010000010100111001000101100001101112212211111121222211122112122221221111212122211112211211111112121122221211111111111111111111111111", "positions_angstrom": [[-0.224, 6.722, 18.108], [8.244, 7.063, 5.386], [1.873, 1.411, 7.205], [2.308, 5.138, 11.508], [2.713, 8.584, 12.276], [2.109, 6.363, 10.433], [1.326, 9.439, 7.474], [7.301, 6.386, 10.995], [9.856, 2.653, 9.831], [7.905, 9.722, 8.682], [6.68, 2.302, 12.318], [9.821, 8.393, 6.664], [8.69, 7.112, 11.368], [5.399, 9.155, 16.774], [4.308, 3.884, 6.595], [2.73, 0.781, 11.814], [5.367, 3.596, 10.607], [9.495, 9.501, 9.011], [7.973, 9.884, 5.471], [5.726, 4.216, 5.871], [7.394, 2.097, 5.738], [3.8, 10.243, 7.7], [2.189, 7.505, 17.898], [7.485, 3.846, 7.788], [7.328, 5.842, 9.482], [7.238, 3.66, 6.175], [0.405, 1.994, 6.955], [0.633, 2.194, 10.721], [6.905, 5.16, 12.012], [1.698, 5.361, 7.941], [6.184, 9.052, 11.226], [2.68, 9.256, 8.322], [2.929, 3.981, 10.546], [3.171, 9.814, 11.309], [8.534, 1.904, 10.407], [7.784, 0.582, 7.801], [1.443, 4.853, 6.411], [3.001, 4.612, 5.9], [5.322, 3.964, 13.552], [8.394, 4.509, 5.396], [8.338, 4.94, 8.646], [3.43, 1.327, 7.595], [1.965, 6.646, 8.88], [0.536, 7.417, 8.937], [8.043, 9.92, 13.546], [4.382, 4.26, 8.198], [9.427, 4.226, 9.64], [0.031, 8.687, 8.067], [7.431, 8.528, 7.643], [2.419, 9.569, 9.883], [4.757, 9.761, 11.12], [9.26, 8.827, 13.635], [0.649, 3.451, 6.318], [0.347, 5.81, 5.607], [7.093, 9.699, 10.049], [4.195, 2.248, 6.508], [9.213, 5.822, 5.922], [9.158, 5.789, 7.549], [5.985, 3.777, 12.101], [9.852, 1.128, 6.074], [3.24, 5.949, 12.589], [1.14, 1.22, 11.947], [8.248, 0.815, 6.247], [3.086, 7.684, 8.262], [8.273, 8.459, 6.228], [10.147, 2.132, 8.35], [2.695, 7.305, 13.348], [4.116, 3.423, 9.597], [3.798, 1.894, 9.067], [8.251, 2.022, 12.004], [0.631, 5.274, 15.848], [6.065, 7.449, 11.042], [8.184, 0.19, 22.189], [4.261, 9.026, 22.89], [6.663, 5.62, 21.67], [2.987, 1.884, 24.088], [4.46, 5.347, 22.578], [5.073, 3.464, 18.804], [9.071, 6.998, 21.173], [1.039, 3.448, 20.382], [9.002, 1.13, 17.957], [1.84, 5.385, 19.798], [9.124, 2.869, 15.524], [1.88, 6.909, 23.834], [5.406, 6.544, 16.138], [0.092, 3.56, 22.395], [4.354, 1.814, 22.547], [6.814, 0.147, 23.726], [-0.577, 5.556, 22.377], [7.761, 7.58, 15.583], [0.9, 3.465, 18.315], [8.462, 0.783, 19.848], [1.64, 3.563, 23.697], [2.441, 8.864, 24.283], [7.904, 3.126, 21.925], [2.587, 9.555, 15.936], [9.522, 1.758, 22.654], [0.386, 8.73, 18.637], [5.06, 7.295, 23.379], [5.909, 5.134, 24.075], [2.846, 3.467, 22.052], [5.375, 3.532, 22.17], [6.645, -0.289, 19.173], [7.774, 8.668, 23.688], [0.186, 7.504, 22.925], [1.457, 5.365, 17.712], [1.741, 1.652, 20.306], [5.401, 1.477, 18.812], [6.395, 4.036, 20.449], [7.035, 6.768, 23.249], [-0.678, 1.936, 20.603], [8.183, 1.817, 24.207], [6.351, 1.345, 16.962], [0.509, 1.893, 24.26], [0.611, 5.318, 24.138], [0.164, -0.099, 22.719], [4.23, 8.777, 20.604], [8.774, 6.007, 19.235], [7.043, 2.201, 19.782], [4.461, 5.542, 20.536], [9.272, 8.997, 22.126], [2.914, 6.937, 22.176], [6.913, 8.205, 21.473], [2.716, 0.033, 20.034], [5.198, 9.704, 24.465], [5.222, 5.177, 17.711], [7.423, 0.041, 14.88], [9.524, 9.498, 20.068], [4.685, 7.164, 18.547], [3.103, 7.01, 19.994], [6.117, 8.34, 19.772], [0.942, 1.818, 16.357], [6.946, 3.46, 23.573], [-0.664, 4.77, 20.437], [5.477, 0.085, 22.161], [3.831, 1.72, 15.8], [6.878, 5.354, 18.998], [5.708, 1.899, 24.056], [8.339, 5.193, 23.585], [2.864, 0.087, 22.212], [3.065, 5.175, 24.096], [3.873, 7.945, 16.6], [1.74, 0.283, 23.858], [7.693, 7.804, 18.547], [2.445, 0.702, 16.706], [3.573, 7.495, 14.638], [1.356, -0.101, 18.273], [9.789, 8.94, 16.799], [8.827, 5.565, 14.418], [7.472, 9.453, 16.911], [0.976, 4.711, 12.241], [3.317, 5.163, 17.177], [8.635, 0.622, 12.656], [-0.69, 2.696, 17.242], [0.008, 3.804, 14.034], [9.026, 3.278, 12.59], [0.929, 1.933, 13.348], [9.005, 4.242, 17.932], [-0.629, 7.199, 15.48], [6.21, 4.137, 16.143], [1.058, 7.272, 13.58], [0.426, 10.24, 11.73], [5.83, 2.141, 15.213], [10.476, 8.238, 11.869], [3.706, 0.456, 18.204], [4.323, 1.375, 20.475], [6.69, 5.783, 14.7], [1.682, 8.628, 20.201], [6.816, 9.277, 12.682]]}, "run_times": ["melt and quench of 2 cells with the learned potential PET-MAD, 64 runs (169 atoms): 2,068 to 5,326 s each on 4 vCPUs (AMD EPYC, Intel Xeon).", "r²SCAN relaxation, 127 runs (169 atoms): 461 to 5,617 s each on 16 vCPUs (AMD EPYC, Intel Xeon).", "HSE06 single point, 4 runs (169 atoms): 771 to 1,297 s each on 16 vCPUs (AMD EPYC, Intel Xeon)."]}